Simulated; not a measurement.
{"formula": "CrSi2", "space_group": "I4/mmm", "property": "band gap", "method": {"name": "HSE06, without phonons or spin–orbit coupling", "program": "dft", "known_error": "In our tests HSE06 closed several narrow gaps, of up to 0.3 eV, and an optical one of 0.75 eV. A zero can also be false where the real crystal has a lower symmetry."}, "values": {"band_gap_eV": 0.0}, "measured": ["Measured on CrSi2 (P6222): band gap 0.3 eV (approximate value).", "Measured on CrSi2 (phase not stated): band gap 0.3 eV (single crystal, thermal gap from resistivity slope, high-temperature resistivity).", "Measured on CrSi2 (hexagonal): band gap 0.35 eV (indirect, optical measurements)."], "structure": {"cell": {"a": 3.053, "c": 7.472}, "sites": [["Cr", "2a", 0, 0, 0], ["Si", "4e", 0, 0, 0.3373]], "relaxed_in": "r²SCAN", "starting_structure": "a calculated one from the Open Quantum Materials Database"}, "ground_state": {"method": "r²SCAN", "program": "dft", "energy_above_hull_meV_per_atom": 0, "band_gap_eV": 0.0, "magnetic_order": "none"}, "notes_on_the_results": {"notes": ["The valence and conduction bands overlap, by at least 0.07 eV."]}, "run_times": {"this_property": ["HSE06 single point with band energies (3 atoms, 512 k-points, bands at 5 k-points): 38 s on 16 vCPUs (AMD EPYC)."]}}